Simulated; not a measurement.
{"formula": "Cs2ThBr4Cl2", "space_group": "C2/m", "property": "refractive index and optical absorption", "method": {"name": "r²SCAN+rVV10 by independent particles, moved to HSE06's gap, without excitons, local fields, phonons or spin–orbit coupling", "program": "dft", "known_error": "In our tests on 54 crystals with direct gaps over 1.2 eV, it missed the refractive index measured below the gap by 3% on average, while Abbe numbers were about a quarter too high, and absorption near the edge was often only half the measured."}, "notes": ["The onsets rest on HSE06's gap, which is too narrow in such halides, and leave out excitons, which lower a real edge and so take back part of that error. In our tests on five, that gap lay from 1.5 eV under the measured edge of absorption to 0.3 above it.", "Coordinates of k are in the reciprocal axes of the conventional cell.", "The remaining notes are on the crystal's structure and ground state.", "The gap of a halide in r²SCAN+rVV10 is typically 25 to 35% too narrow, by our tests."], "caution": "Some of these results are doubtful; see the notes after them.", "values": {"refractive_index_at_long_wavelengths": 1.79, "electronic_permittivity": 3.19, "refractive_index_at_589_nm": 1.82, "refractive_index_at_589_nm_by_polarisation": {"at 37° from c": 1.8, "at 35° from a": 1.83, "along b": 1.84}, "birefringence_at_long_wavelengths": 0.037, "birefringence_at_589_nm": 0.042, "abbe_number": 34, "onset_of_direct_absorption_at_1_per_μm_eV": 5.59, "onset_above_band_gap_eV": 0.21, "onset_of_direct_absorption_at_10_per_μm_eV": 5.65, "direct_absorption_at_589_nm_per_μm": 0, "efficiency_of_an_ideal_solar_cell_0.5_μm_thick_by_direct_absorption_percent": 0.0}, "structure": {"cell": {"a": 13.27, "b": 7.882, "c": 6.212, "beta": 91.88}, "sites": [["Cs", "4i", 0.3314, 0, 0.7382], ["Th", "2a", 0, 0, 0], ["Br", "8j", 0.0906, 0.2596, 0.7546], ["Cl", "4i", 0.1666, 0, 0.2516]], "relaxed_in": "r²SCAN+rVV10", "starting_structure": "a calculated one from the Alexandria database"}, "ground_state": {"method": "r²SCAN+rVV10", "program": "dft", "energy_above_hull_meV_per_atom": 6, "magnetic_order": "none"}, "notes_on_the_results": {"notes": ["Every transition is moved up by 0.84 eV, which makes the least direct gap 5.42 eV, as in HSE06. The band gap in HSE06 is 5.38 eV, and without phonons nothing is absorbed between the two.", "The transition across r²SCAN+rVV10's least direct gap, at a point near k = (0.76, 0, −0.32), is forbidden or nearly so: its Kane energy 2|p|²/m is under 0.01 eV. The first transition at that point whose mean Kane energy is 1 eV or more lies 0.73 eV higher.", "Some polarisation reaches 1 per μm at 5.58 eV, and at 5.68 eV all of them do, a spread of 0.10 eV. The first polarisation lies along b and the last at 39° from a, 90° apart.", "Up to 12 eV, the mean ε₂, smoothed by 0.1 eV, has peaks of 3.8 at 6.6 eV and 4.5 at 8.8 eV.", "Spin–orbit coupling, which is left out, narrows the least direct gap by 0.08 eV, and may move the onsets by as much."]}, "run_times": {"this_property": ["HSE06 single point with band energies (9 atoms, 18 k-points, bands at 6 k-points): 13 s on 16 vCPUs (Intel Xeon).", "r²SCAN+rVV10 single point with independent-particle optics (9 atoms, 50 k-points, 104 bands, k·p interpolation between the k-points): 74 s on 4 vCPUs (Intel Xeon).", "r²SCAN+rVV10 single point with independent-particle optics (9 atoms, 50 k-points, 1 k-point for the optics, 42 empty bands): 37 s on 4 vCPUs (Intel Xeon).", "Together these used 11 vCPU-minutes."]}}